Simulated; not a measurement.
{"material": "amorphous SiZrO₄ on GaSb", "family": "amorphous insulators on silicon, germanium and other cubic channels", "design": {"channel": "GaSb", "host": "Si", "guest": "Zr", "share": 0.5, "nitrogen": 0}, "what": "one periodic stack of amorphous SiZrO₄ and GaSb(001), with two interfaces", "formula": "Ga48Zr27O120Sb40Si27", "method": "A stack is periodic, with two abrupt interfaces on GaSb(001), and has no native oxide, interlayer, hydrogen or fixed charge. Both of the channel's faces end in Ga. The insulator has just enough extra anions to take the electrons of the faces' cut bonds. The insulator was melted and quenched between the faces by the learned potential PET-MAD, with every mass set to 25 u, under restraints that keep the channel whole, its back bonds free of anions, the anions apart and the film unpolarised. Then r²SCAN relaxed it for up to about eight steps at one k-point, with the channel's inner planes held, and lined up the two sides by the potentials at their atoms. The insulator's edges are medians over 6 cells of the glass alone, which PET-MAD quenched and r²SCAN relaxed. They are from PBE0 with 1/ε∞ of exact exchange, in one snapshot of PET-MAD's zero-point and 300 K vibrations. The channel's edges are HSE06's at r²SCAN's lattice, with the valence edge raised as spin–orbit coupling raises r²SCAN's. The code is our DFT code, but for the channel's lattice and spin–orbit shift and the glass's ε∞, which are VASP's.", "check_against_measurements": {"summary": "This method failed its check, against internal photoemission from one group on 12 channels and photoemission from seven groups on silicon. Between channels, a change in the insulator's conduction edge over the channel's valence edge was 0.68 eV off (root mean square), where 0.5 was allowed and predicting no change gives 0.70. A change of insulator was 0.69 eV off for electrons, against 0.64, and 0.87 for holes, against 0.92. Without silica, both were about twice as far off as predicting no change. Against internal photoemission, the conduction edges of insulators other than silica lay 0.5 eV too low on silicon, on average, and 0.5 eV too high on germanium. Barriers for holes were 0.7 eV too high on average, and Al₂O₃'s and HfO₂'s on silicon 0.9 to 2.3 eV too high. Nine of the alloy channels weren't compared, SiGe among them. The channel's gap, which the barrier for electrons subtracts, is unchecked, as are the density, the permittivity and the bonds.", "properties": {}}, "caveats": ["The potential feels no long-range field, and it sets where the ions near the interface end up, and so the interface's dipole. Melting eight pairs again in r²SCAN moved their mean barriers by up to 0.7 eV, and the standard errors leave that out.", "A stack has a gap if r²SCAN gives it over 0.3 eV at its one k-point. The others are averaged in, and the mean is unsound if they are the majority.", "By our own rule, a cell is partly crystallised if its cations' strongest Bragg peak is over half a perfect crystal's. Glassy ones have 0.15 to 0.4 of it, and some lie between.", "The hybrid's gaps of these glasses can miss those of real films by about 2 eV either way. Silica's is 9.9 eV against a measured 8.9 (Afanas'ev and Stesmans, 2000)."], "this_stack": {"electron_barrier_ev": 2.085, "hole_barrier_ev": 4.707, "r2scan_gap_at_one_k_point_ev": 1.156}, "mean_of_all_stacks": {"electron_barrier_ev": 2.404, "hole_barrier_ev": 4.388, "percent_with_a_gap": 100.0}, "partly_crystallised": false, "strongest_bragg_peak_of_the_cations": 0.177, "mean_atom_of_the_channel_faces": {"bonds_to_insulator_anions": 1.938, "bonds_to_insulator_cations": 0.0, "bonds_along_the_face": 0.0, "share_with_under_four_bonds": 0.188}, "largest_force_left_ev_angstrom": 0.121, "quench_ps": 13.8, "structure_from_learned_potential": {"lattice_angstrom": [[12.272, 0.0, 0.0], [0.0, 12.272, 0.0], [0.0, 0.0, 34.046]], "sites_fractional": [["Ga", 0.0336, 0.0226, 0.4477], ["Ga", 0.2075, 0.2159, 0.4379], ["Ga", 0.0282, 0.527, 0.4576], ["Ga", 0.223, 0.7327, 0.4547], ["Ga", 0.5284, 0.0289, 0.4359], ["Ga", 0.7402, 0.1716, 0.4637], ["Ga", 0.5389, 0.5256, 0.4482], ["Ga", 0.7224, 0.7283, 0.4398], ["Sb", 0.1169, 0.3848, 0.4065], ["Sb", 0.3713, 0.1291, 0.401], ["Sb", 0.1295, 0.872, 0.4052], ["Sb", 0.3696, 0.622, 0.4098], ["Sb", 0.6435, 0.3638, 0.413], ["Sb", 0.8779, 0.1219, 0.4065], ["Sb", 0.6269, 0.8765, 0.3978], ["Sb", 0.8785, 0.6158, 0.4069], ["Ga", 0.996, 0.2535, 0.3613], ["Ga", 0.2477, 0.9951, 0.3592], ["Ga", 0.9985, 0.7501, 0.3617], ["Ga", 0.252, 0.5015, 0.3616], ["Ga", 0.5085, 0.2623, 0.3623], ["Ga", 0.7568, 0.006, 0.3583], ["Ga", 0.4907, 0.7426, 0.3607], ["Ga", 0.7472, 0.4937, 0.3621], ["Sb", 0.125, 0.125, 0.3154], ["Sb", 0.375, 0.375, 0.3154], ["Sb", 0.125, 0.625, 0.3154], ["Sb", 0.375, 0.875, 0.3154], ["Sb", 0.625, 0.125, 0.3154], ["Sb", 0.875, 0.375, 0.3154], ["Sb", 0.625, 0.625, 0.3154], ["Sb", 0.875, 0.875, 0.3154], ["Ga", 0.0, 0.0, 0.2703], ["Ga", 0.25, 0.25, 0.2703], ["Ga", 0.0, 0.5, 0.2703], ["Ga", 0.25, 0.75, 0.2703], ["Ga", 0.5, 0.0, 0.2703], ["Ga", 0.75, 0.25, 0.2703], ["Ga", 0.5, 0.5, 0.2703], ["Ga", 0.75, 0.75, 0.2703], ["Sb", 0.125, 0.375, 0.2253], ["Sb", 0.375, 0.125, 0.2253], ["Sb", 0.125, 0.875, 0.2253], ["Sb", 0.375, 0.625, 0.2253], ["Sb", 0.625, 0.375, 0.2253], ["Sb", 0.875, 0.125, 0.2253], ["Sb", 0.625, 0.875, 0.2253], ["Sb", 0.875, 0.625, 0.2253], ["Ga", 0.0, 0.25, 0.1802], ["Ga", 0.25, 0.0, 0.1802], ["Ga", 0.0, 0.75, 0.1802], ["Ga", 0.25, 0.5, 0.1802], ["Ga", 0.5, 0.25, 0.1802], ["Ga", 0.75, 0.0, 0.1802], ["Ga", 0.5, 0.75, 0.1802], ["Ga", 0.75, 0.5, 0.1802], ["Sb", 0.125, 0.125, 0.1352], ["Sb", 0.375, 0.375, 0.1352], ["Sb", 0.125, 0.625, 0.1352], ["Sb", 0.375, 0.875, 0.1352], ["Sb", 0.625, 0.125, 0.1352], ["Sb", 0.875, 0.375, 0.1352], ["Sb", 0.625, 0.625, 0.1352], ["Sb", 0.875, 0.875, 0.1352], ["Ga", 0.0061, 0.9959, 0.0851], ["Ga", 0.2572, 0.2395, 0.0918], ["Ga", 0.0074, 0.4929, 0.0911], ["Ga", 0.2434, 0.756, 0.0905], ["Ga", 0.5057, 0.9927, 0.0894], ["Ga", 0.749, 0.2542, 0.0893], ["Ga", 0.5091, 0.4927, 0.0904], ["Ga", 0.7467, 0.7555, 0.0891], ["Sb", 0.1398, 0.3678, 0.0487], ["Sb", 0.3724, 0.1079, 0.0451], ["Sb", 0.1299, 0.8647, 0.0383], ["Sb", 0.3798, 0.6263, 0.0533], ["Sb", 0.6316, 0.3774, 0.0406], ["Sb", 0.8793, 0.1425, 0.0423], ["Sb", 0.6304, 0.8826, 0.0392], ["Sb", 0.8729, 0.6175, 0.0514], ["Ga", 0.9862, 0.2991, 0.9993], ["Ga", 0.298, 0.9546, 0.9924], ["Ga", 0.98, 0.733, 0.0002], ["Ga", 0.2778, 0.4916, 0.0081], ["Ga", 0.5127, 0.2228, 0.0041], ["Ga", 0.727, 0.0547, 0.9971], ["Ga", 0.4887, 0.7414, 0.0033], ["Ga", 0.788, 0.4947, 0.9965], ["Zr", 0.887, 0.8272, 0.7407], ["Si", 0.9907, 0.6258, 0.8103], ["O", 0.306, 0.1562, 0.7076], ["Zr", 0.7885, 0.462, 0.6151], ["Si", 0.2905, 0.0278, 0.7036], ["Zr", 0.6892, 0.9631, 0.6855], ["O", 0.5697, 0.6229, 0.7537], ["Si", 0.6991, 0.834, 0.8986], ["O", 0.4529, 0.9898, 0.8012], ["Si", 0.7849, 0.1076, 0.5537], ["Zr", 0.3454, 0.5888, 0.6902], ["Si", 0.9623, 0.5469, 0.5437], ["O", 0.3386, 0.4066, 0.9028], ["O", 0.5018, 0.595, 0.5648], ["O", 0.9913, 0.6492, 0.9558], ["O", 0.4177, 0.0179, 0.9575], ["O", 0.7298, 0.2284, 0.7266], ["O", 0.2801, 0.952, 0.5708], ["Zr", 0.2329, 0.7101, 0.7789], ["O", 0.9739, 0.158, 0.7444], ["O", 0.7126, 0.5747, 0.8056], ["O", 0.7494, 0.3888, 0.835], ["Si", 0.265, 0.3112, 0.6332], ["Zr", 0.0469, 0.505, 0.9437], ["Si", 0.1038, 0.2144, 0.9204], ["O", 0.363, 0.3517, 0.6046], ["Zr", 0.0973, 0.0666, 0.7619], ["O", 0.0037, 0.9005, 0.9442], ["Zr", 0.3447, 0.0648, 0.6008], ["Zr", 0.4269, 0.8602, 0.6561], ["O", 0.5503, 0.4062, 0.9239], ["O", 0.5022, 0.7594, 0.6156], ["Si", 0.0279, 0.693, 0.6035], ["O", 0.5553, 0.2438, 0.6108], ["O", 0.8646, 0.8561, 0.5396], ["O", 0.6001, 0.879, 0.9239], ["Si", 0.7246, 0.4488, 0.7938], ["Si", 0.8737, 0.8998, 0.9545], ["Zr", 0.3175, 0.9925, 0.8303], ["O", 0.3751, 0.7029, 0.7384], ["O", 0.1221, 0.9309, 0.8807], ["O", 0.5761, 0.5234, 0.5045], ["O", 0.7619, 0.1915, 0.5902], ["O", 0.4565, 0.2313, 0.8013], ["O", 0.7057, 0.2087, 0.8021], ["O", 0.486, 0.9712, 0.6121], ["Si", 0.4263, 0.6569, 0.5998], ["O", 0.0489, 0.0687, 0.8242], ["O", 0.9058, 0.0522, 0.5576], ["Zr", 0.6098, 0.8934, 0.5826], ["Zr", 0.059, 0.8858, 0.8299], ["Zr", 0.0618, 0.4588, 0.6661], ["O", 0.5824, 0.0471, 0.744], ["O", 0.3784, 0.969, 0.8849], ["O", 0.3963, 0.454, 0.9777], ["Zr", 0.1397, 0.4189, 0.7722], ["O", 0.8178, 0.0383, 0.81], ["O", 0.8665, 0.6317, 0.5303], ["O", 0.2463, 0.3916, 0.8329], ["Si", 0.7952, 0.9207, 0.8248], ["Zr", 0.2984, 0.2437, 0.8112], ["Zr", 0.8177, 0.7483, 0.6509], ["O", 0.7008, 0.9025, 0.8574], ["O", 0.8139, 0.4231, 0.7604], ["Zr", 0.7827, 0.6971, 0.8291], ["Zr", 0.364, 0.1204, 0.9153], ["O", 0.4082, 0.1724, 0.5635], ["O", 0.2955, 0.1421, 0.8578], ["O", 0.6876, 0.7052, 0.883], ["O", 0.4405, 0.2575, 0.9531], ["O", 0.6722, 0.465, 0.5742], ["O", 0.6535, 0.4766, 0.7033], ["O", 0.9956, 0.4756, 0.5065], ["Zr", 0.6058, 0.5824, 0.9194], ["Zr", 0.8254, 0.126, 0.7602], ["Zr", 0.5709, 0.2147, 0.763], ["O", 0.1494, 0.7546, 0.7341], ["O", 0.3752, 0.8226, 0.9793], ["O", 0.007, 0.923, 0.7706], ["Zr", 0.4399, 0.865, 0.9252], ["O", 0.7413, 0.2284, 0.883], ["Zr", 0.1307, 0.7324, 0.6766], ["Si", 0.2498, 0.4662, 0.8729], ["O", 0.0575, 0.6279, 0.5631], ["Si", 0.4904, 0.9562, 0.7574], ["O", 0.1679, 0.996, 0.715], ["O", 0.0479, 0.3061, 0.9483], ["O", 0.3171, 0.9893, 0.6584], ["O", 0.7638, 0.8337, 0.7898], ["O", 0.107, 0.256, 0.7987], ["O", 0.8965, 0.4262, 0.6669], ["O", 0.2527, 0.1825, 0.6264], ["O", 0.0707, 0.8977, 0.5462], ["Zr", 0.6136, 0.2412, 0.919], ["O", 0.8673, 0.8339, 0.9952], ["O", 0.8143, 0.9921, 0.7263], ["Si", 0.4146, 0.6469, 0.8566], ["O", 0.0482, 0.0959, 0.9272], ["O", 0.6749, 0.1046, 0.655], ["Si", 0.4216, 0.3868, 0.939], ["O", 0.2835, 0.3215, 0.7545], ["O", 0.5312, 0.6788, 0.9555], ["O", 0.0242, 0.6143, 0.6429], ["O", 0.3815, 0.9576, 0.7287], ["O", 0.9164, 0.4751, 0.5803], ["O", 0.7326, 0.7553, 0.4936], ["O", 0.7239, 0.3229, 0.6466], ["Si", 0.099, 0.9738, 0.9253], ["O", 0.1296, 0.1246, 0.4655], ["O", 0.6906, 0.0127, 0.5581], ["O", 0.5825, 0.6736, 0.4551], ["O", 0.4194, 0.6916, 0.8096], ["O", 0.7205, 0.8776, 0.6329], ["Si", 0.5628, 0.4984, 0.7367], ["O", 0.1858, 0.5733, 0.6834], ["O", 0.2312, 0.2073, 0.9299], ["O", 0.695, 0.7376, 0.5628], ["O", 0.8121, 0.0155, 0.9558], ["O", 0.815, 0.8317, 0.9195], ["O", 0.6037, 0.4129, 0.7729], ["O", 0.5105, 0.1657, 0.8897], ["O", 0.4407, 0.4868, 0.7212], ["O", 0.9107, 0.6894, 0.778], ["O", 0.9499, 0.9748, 0.4868], ["O", 0.6327, 0.1623, 0.9731], ["O", 0.1727, 0.5261, 0.9737], ["O", 0.73, 0.53, 0.9493], ["O", 0.2506, 0.0956, 0.7857], ["O", 0.4784, 0.2704, 0.7197], ["O", 0.9115, 0.7511, 0.6025], ["O", 0.1501, 0.3754, 0.6285], ["Si", 0.4811, 0.7119, 0.7668], ["O", 0.2156, 0.9719, 0.9467], ["O", 0.3028, 0.7522, 0.6699], ["O", 0.1196, 0.6356, 0.4661], ["O", 0.9123, 0.6236, 0.8488], ["O", 0.6044, 0.1169, 0.4654], ["O", 0.0259, 0.5058, 0.7989], ["O", 0.0735, 0.2436, 0.8749], ["O", 0.9199, 0.4291, 0.9828], ["O", 0.5332, 0.8315, 0.764], ["O", 0.2219, 0.8723, 0.8084], ["Si", 0.9568, 0.9488, 0.533], ["O", 0.3061, 0.3503, 0.6776], ["O", 0.78, 0.1794, 0.5139], ["O", 0.5222, 0.8396, 0.5343], ["O", 0.7625, 0.6016, 0.6405], ["O", 0.1325, 0.4836, 0.8927], ["Si", 0.6767, 0.2102, 0.6262], ["O", 0.32, 0.7038, 0.5793], ["O", 0.1265, 0.7752, 0.615], ["Si", 0.776, 0.259, 0.8389], ["O", 0.4959, 0.3682, 0.5483], ["Si", 0.5631, 0.4792, 0.5494], ["O", 0.513, 0.5692, 0.8688], ["Si", 0.0316, 0.2002, 0.8332], ["Zr", 0.5805, 0.7049, 0.5167], ["Zr", 0.2126, 0.8161, 0.5542], ["O", 0.5495, 0.886, 0.6894], ["Si", 0.4569, 0.2825, 0.5818], ["O", 0.7581, 0.8043, 0.7041], ["Si", 0.3475, 0.2797, 0.7152], ["O", 0.4092, 0.7531, 0.8839], ["O", 0.9007, 0.8558, 0.8435], ["Zr", 0.7775, 0.3747, 0.7051], ["O", 0.4108, 0.5767, 0.6373], ["O", 0.2279, 0.5546, 0.768], ["Si", 0.8043, 0.7453, 0.5348], ["O", 0.9031, 0.2336, 0.8268], ["O", 0.0763, 0.4031, 0.7196], ["O", 0.2634, 0.7931, 0.5006], ["O", 0.2978, 0.5843, 0.8583], ["O", 0.091, 0.7128, 0.8172], ["O", 0.9621, 0.7818, 0.6885]]}, "structure_after_r2scan": {"lattice_angstrom": [[12.272, 0.0, 0.0], [0.0, 12.272, 0.0], [0.0, 0.0, 34.046]], "sites_fractional": [["Ga", 0.0362, 0.0228, 0.4483], ["Ga", 0.2106, 0.2165, 0.4379], ["Ga", 0.0271, 0.5269, 0.4569], ["Ga", 0.2217, 0.7288, 0.4552], ["Ga", 0.5275, 0.029, 0.4365], ["Ga", 0.7457, 0.1605, 0.4654], ["Ga", 0.5358, 0.5206, 0.4458], ["Ga", 0.7207, 0.7267, 0.4384], ["Sb", 0.1173, 0.3842, 0.4069], ["Sb", 0.3729, 0.1296, 0.4007], ["Sb", 0.1306, 0.8708, 0.4064], ["Sb", 0.3667, 0.6181, 0.4101], ["Sb", 0.6469, 0.3624, 0.4128], ["Sb", 0.8801, 0.1189, 0.407], ["Sb", 0.6245, 0.8762, 0.398], ["Sb", 0.8777, 0.6153, 0.407], ["Ga", 0.996, 0.2535, 0.3613], ["Ga", 0.2473, 0.9943, 0.3594], ["Ga", 0.9986, 0.7505, 0.3619], ["Ga", 0.2504, 0.4994, 0.3608], ["Ga", 0.5105, 0.2631, 0.3619], ["Ga", 0.7564, 0.0056, 0.3584], ["Ga", 0.4885, 0.7407, 0.3608], ["Ga", 0.7471, 0.494, 0.3616], ["Sb", 0.125, 0.125, 0.3154], ["Sb", 0.375, 0.375, 0.3154], ["Sb", 0.125, 0.625, 0.3154], ["Sb", 0.375, 0.875, 0.3154], ["Sb", 0.625, 0.125, 0.3154], ["Sb", 0.875, 0.375, 0.3154], ["Sb", 0.625, 0.625, 0.3154], ["Sb", 0.875, 0.875, 0.3154], ["Ga", 0.0, 0.0, 0.2703], ["Ga", 0.25, 0.25, 0.2703], ["Ga", 0.0, 0.5, 0.2703], ["Ga", 0.25, 0.75, 0.2703], ["Ga", 0.5, 0.0, 0.2703], ["Ga", 0.75, 0.25, 0.2703], ["Ga", 0.5, 0.5, 0.2703], ["Ga", 0.75, 0.75, 0.2703], ["Sb", 0.125, 0.375, 0.2253], ["Sb", 0.375, 0.125, 0.2253], ["Sb", 0.125, 0.875, 0.2253], ["Sb", 0.375, 0.625, 0.2253], ["Sb", 0.625, 0.375, 0.2253], ["Sb", 0.875, 0.125, 0.2253], ["Sb", 0.625, 0.875, 0.2253], ["Sb", 0.875, 0.625, 0.2253], ["Ga", 0.0, 0.25, 0.1802], ["Ga", 0.25, 0.0, 0.1802], ["Ga", 0.0, 0.75, 0.1802], ["Ga", 0.25, 0.5, 0.1802], ["Ga", 0.5, 0.25, 0.1802], ["Ga", 0.75, 0.0, 0.1802], ["Ga", 0.5, 0.75, 0.1802], ["Ga", 0.75, 0.5, 0.1802], ["Sb", 0.125, 0.125, 0.1352], ["Sb", 0.375, 0.375, 0.1352], ["Sb", 0.125, 0.625, 0.1352], ["Sb", 0.375, 0.875, 0.1352], ["Sb", 0.625, 0.125, 0.1352], ["Sb", 0.875, 0.375, 0.1352], ["Sb", 0.625, 0.625, 0.1352], ["Sb", 0.875, 0.875, 0.1352], ["Ga", 0.0055, 0.9962, 0.0856], ["Ga", 0.2566, 0.2398, 0.0917], ["Ga", 0.0056, 0.4951, 0.0911], ["Ga", 0.2456, 0.7544, 0.0912], ["Ga", 0.5054, 0.9938, 0.0887], ["Ga", 0.7503, 0.2533, 0.089], ["Ga", 0.5088, 0.493, 0.0908], ["Ga", 0.7464, 0.757, 0.0887], ["Sb", 0.1382, 0.3691, 0.0486], ["Sb", 0.3709, 0.1103, 0.0444], ["Sb", 0.1286, 0.8631, 0.0396], ["Sb", 0.38, 0.6251, 0.0529], ["Sb", 0.6331, 0.3795, 0.0403], ["Sb", 0.8815, 0.1427, 0.0412], ["Sb", 0.6324, 0.885, 0.0377], ["Sb", 0.874, 0.6216, 0.0498], ["Ga", 0.9857, 0.3004, 0.9992], ["Ga", 0.2887, 0.954, 0.9939], ["Ga", 0.9828, 0.7363, 0.9988], ["Ga", 0.2735, 0.4937, 0.0078], ["Ga", 0.5145, 0.2253, 0.0051], ["Ga", 0.7322, 0.0553, 0.9948], ["Ga", 0.4901, 0.7443, 0.0044], ["Ga", 0.7859, 0.4969, 0.9962], ["Zr", 0.8824, 0.8271, 0.7404], ["Si", 0.9893, 0.6269, 0.8094], ["O", 0.332, 0.1551, 0.7089], ["Zr", 0.7846, 0.4517, 0.6138], ["Si", 0.2953, 0.0311, 0.7063], ["Zr", 0.6828, 0.9521, 0.6841], ["O", 0.5669, 0.6268, 0.7549], ["Si", 0.6867, 0.8394, 0.8988], ["O", 0.4385, 0.9851, 0.8072], ["Si", 0.7816, 0.0941, 0.5555], ["Zr", 0.3366, 0.5867, 0.6925], ["Si", 0.955, 0.5364, 0.5428], ["O", 0.3368, 0.403, 0.9005], ["O", 0.4977, 0.5847, 0.5669], ["O", 0.9875, 0.651, 0.9543], ["O", 0.4034, 0.0212, 0.9585], ["O", 0.724, 0.2301, 0.7274], ["O", 0.2788, 0.9386, 0.5766], ["Zr", 0.2305, 0.7165, 0.7768], ["O", 0.9646, 0.1594, 0.7442], ["O", 0.7141, 0.5813, 0.8056], ["O", 0.7531, 0.3952, 0.8347], ["Si", 0.2652, 0.307, 0.635], ["Zr", 0.0412, 0.5054, 0.9432], ["Si", 0.1092, 0.2117, 0.9216], ["O", 0.3608, 0.3463, 0.6051], ["Zr", 0.0926, 0.0748, 0.7628], ["O", 0.9932, 0.8971, 0.928], ["Zr", 0.3429, 0.0587, 0.6031], ["Zr", 0.4209, 0.8528, 0.6567], ["O", 0.5472, 0.4134, 0.9227], ["O", 0.4956, 0.7516, 0.616], ["Si", 0.0185, 0.6858, 0.6026], ["O", 0.5497, 0.2337, 0.6108], ["O", 0.8721, 0.8408, 0.5349], ["O", 0.5836, 0.8831, 0.9222], ["Si", 0.7252, 0.4552, 0.7938], ["Si", 0.8743, 0.9039, 0.9498], ["Zr", 0.3004, 0.9914, 0.8357], ["O", 0.3751, 0.7096, 0.7372], ["O", 0.1418, 0.942, 0.8751], ["O", 0.5682, 0.5181, 0.5046], ["O", 0.7574, 0.1777, 0.5922], ["O", 0.4549, 0.2362, 0.8034], ["O", 0.7081, 0.2134, 0.803], ["O", 0.4837, 0.9641, 0.6136], ["Si", 0.4211, 0.6466, 0.6011], ["O", 0.0424, 0.0699, 0.8245], ["O", 0.9001, 0.0349, 0.5615], ["Zr", 0.6008, 0.8816, 0.5816], ["Zr", 0.0552, 0.886, 0.828], ["Zr", 0.0562, 0.4529, 0.666], ["O", 0.5704, 0.0519, 0.7506], ["O", 0.3766, 0.9764, 0.8871], ["O", 0.3891, 0.4623, 0.9748], ["Zr", 0.1419, 0.4214, 0.7715], ["O", 0.8174, 0.0404, 0.8097], ["O", 0.8548, 0.6183, 0.5315], ["O", 0.2401, 0.3935, 0.8312], ["Si", 0.793, 0.9245, 0.8259], ["Zr", 0.2965, 0.2429, 0.8123], ["Zr", 0.8131, 0.7381, 0.651], ["O", 0.7004, 0.9139, 0.8593], ["O", 0.8108, 0.4285, 0.7593], ["Zr", 0.7819, 0.701, 0.8312], ["Zr", 0.3723, 0.1285, 0.9159], ["O", 0.4008, 0.1649, 0.5643], ["O", 0.2951, 0.1475, 0.8596], ["O", 0.6774, 0.7125, 0.881], ["O", 0.4436, 0.2641, 0.9533], ["O", 0.6688, 0.4563, 0.5731], ["O", 0.6463, 0.4781, 0.7042], ["O", 0.9912, 0.4701, 0.5051], ["Zr", 0.6001, 0.5876, 0.9195], ["Zr", 0.8179, 0.1228, 0.7588], ["Zr", 0.5696, 0.2184, 0.7658], ["O", 0.1475, 0.7599, 0.732], ["O", 0.3738, 0.8252, 0.983], ["O", 0.0033, 0.9259, 0.7704], ["Zr", 0.424, 0.8642, 0.9271], ["O", 0.7425, 0.2373, 0.8841], ["Zr", 0.1233, 0.728, 0.675], ["Si", 0.2457, 0.4651, 0.872], ["O", 0.0477, 0.6194, 0.5627], ["Si", 0.481, 0.9592, 0.7637], ["O", 0.1683, 0.0161, 0.7156], ["O", 0.0471, 0.3017, 0.9482], ["O", 0.3191, 0.9855, 0.6617], ["O", 0.7618, 0.8357, 0.7915], ["O", 0.1029, 0.2543, 0.7982], ["O", 0.8915, 0.419, 0.6668], ["O", 0.2542, 0.1777, 0.63], ["O", 0.0719, 0.8924, 0.5464], ["Zr", 0.6166, 0.2496, 0.9207], ["O", 0.8879, 0.8524, 0.9928], ["O", 0.8057, 0.9871, 0.7254], ["Si", 0.404, 0.6526, 0.8566], ["O", 0.0614, 0.0898, 0.9283], ["O", 0.6669, 0.0987, 0.657], ["Si", 0.4193, 0.3913, 0.9377], ["O", 0.2834, 0.3198, 0.7548], ["O", 0.5237, 0.6851, 0.9544], ["O", 0.0121, 0.6094, 0.6426], ["O", 0.3757, 0.9559, 0.7335], ["O", 0.9137, 0.4613, 0.5795], ["O", 0.7286, 0.7476, 0.4931], ["O", 0.7174, 0.3162, 0.6466], ["Si", 0.1036, 0.9659, 0.9212], ["O", 0.1343, 0.1234, 0.4653], ["O", 0.6863, 0.9996, 0.5586], ["O", 0.5821, 0.6672, 0.4542], ["O", 0.4101, 0.6943, 0.809], ["O", 0.7139, 0.8661, 0.6331], ["Si", 0.5584, 0.5013, 0.7384], ["O", 0.1765, 0.5709, 0.6826], ["O", 0.2361, 0.2078, 0.9324], ["O", 0.691, 0.7332, 0.562], ["O", 0.813, 0.0204, 0.9514], ["O", 0.7968, 0.8263, 0.923], ["O", 0.6023, 0.4198, 0.7752], ["O", 0.5176, 0.1708, 0.8906], ["O", 0.4345, 0.4912, 0.7245], ["O", 0.9106, 0.6919, 0.7774], ["O", 0.9517, 0.984, 0.4888], ["O", 0.6332, 0.1644, 0.9731], ["O", 0.1639, 0.5265, 0.9747], ["O", 0.7245, 0.5368, 0.9495], ["O", 0.2455, 0.0972, 0.7881], ["O", 0.4857, 0.2851, 0.7223], ["O", 0.9034, 0.7472, 0.6019], ["O", 0.1494, 0.3696, 0.63], ["Si", 0.478, 0.7161, 0.7674], ["O", 0.2082, 0.9346, 0.9468], ["O", 0.2947, 0.7471, 0.6691], ["O", 0.1152, 0.6365, 0.4688], ["O", 0.9128, 0.6245, 0.8484], ["O", 0.6062, 0.1172, 0.4652], ["O", 0.0264, 0.5077, 0.7976], ["O", 0.0811, 0.2392, 0.8756], ["O", 0.9153, 0.4274, 0.981], ["O", 0.5306, 0.8358, 0.7674], ["O", 0.2138, 0.8745, 0.805], ["Si", 0.9569, 0.9419, 0.5332], ["O", 0.3087, 0.3493, 0.6786], ["O", 0.7802, 0.167, 0.5164], ["O", 0.5144, 0.8276, 0.5346], ["O", 0.7588, 0.5915, 0.6398], ["O", 0.1294, 0.4803, 0.8925], ["Si", 0.6708, 0.202, 0.6272], ["O", 0.3134, 0.6899, 0.5806], ["O", 0.1181, 0.7667, 0.6141], ["Si", 0.7773, 0.2653, 0.8398], ["O", 0.4919, 0.3594, 0.5482], ["Si", 0.5576, 0.4718, 0.5492], ["O", 0.5048, 0.579, 0.8691], ["Si", 0.0311, 0.2013, 0.8343], ["Zr", 0.5772, 0.695, 0.5148], ["Zr", 0.2114, 0.8071, 0.5549], ["O", 0.5422, 0.8813, 0.6907], ["Si", 0.4522, 0.275, 0.5818], ["O", 0.7546, 0.7961, 0.7044], ["Si", 0.355, 0.2831, 0.7166], ["O", 0.3885, 0.7597, 0.883], ["O", 0.8982, 0.8577, 0.8445], ["Zr", 0.7701, 0.3752, 0.7052], ["O", 0.4061, 0.5711, 0.6402], ["O", 0.2264, 0.5587, 0.7632], ["Si", 0.8005, 0.7367, 0.5339], ["O", 0.9046, 0.239, 0.8301], ["O", 0.0749, 0.4002, 0.7194], ["O", 0.2636, 0.7874, 0.5019], ["O", 0.2909, 0.5839, 0.8575], ["O", 0.0899, 0.7135, 0.8162], ["O", 0.9569, 0.7792, 0.6884]]}, "definitions": "The barrier for holes is the channel's valence edge less the insulator's, and that for electrons is the insulator's conduction edge less the channel's. By our own rule, the glass's valence edge passes over one filled level for every 20 anions, which in oxides usually puts it 0.2 to 0.7 eV under the highest, and with nitrogen can put it further. Its conduction edge passes over up to as many empty levels that are spread over fewer than ten atoms.", "run_times": ["r²SCAN and HSE06 on the channel's crystal in our DFT code (8 atoms): 64 s on 16 vCPUs (AMD EPYC).", "melt, quench and vibrations of the glass with PET-MAD, 6 runs (108 atoms): 3,154 to 3,234 s each on 4 vCPUs (AMD EPYC).", "r²SCAN relaxation of the glass in our DFT code, 6 runs (108 atoms): 109 to 678 s each on 16 vCPUs (AMD EPYC, Intel Xeon).", "levels of the glass in our DFT code, once with HSE06 and twice with dielectric-dependent PBE0, 6 runs (108 atoms): 219 to 726 s each on 16 vCPUs (AMD EPYC, Intel Xeon).", "melt and quench of the insulator on the channel with PET-MAD, 10 runs (262 atoms): 1,162 to 1,742 s each on 16 vCPUs (AMD EPYC).", "r²SCAN relaxation of the stack in our DFT code, 10 runs (262 atoms): 346 to 1,189 s each on 16 vCPUs (AMD EPYC, Intel Xeon)."]}